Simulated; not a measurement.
{"formula": "GdCd4O(BO3)3", "space_group": "Cm", "property": "Mössbauer parameters", "of": {"nucleus": "155Gd"}, "method": {"name": "r²SCAN", "program": "dft", "known_error": "In our tests its isomer shifts missed 17 measured ones by 0.02 mm/s on average, of a range of 0.7."}, "notes": ["The parameters are for atoms at rest. Velocities are for the γ ray of 86.5 keV. The coupling is eQVzz, for the ground level's tabulated quadrupole moment Q of +1270 mb (Stone, IAEA, INDC(NDS)-0833, 2021).", "The isomer shift is against a source in SmPd₃, from the density at the nucleus by a straight line that is fitted to the measured shifts of 17 sites. Thirteen of those sites are in closely related silicides, and none is in an oxide. In our tests on three metals, Vzz was 0.4 to 1.6 times the measured one.", "Spin–orbit coupling is left out, which can move the gradients at and beside Gd. In our tests it moved some heavy elements' by next to nothing, and Bi's in Bi₂Se₃ by over half.", "The gradients are those of the magnetic state, whose order, uneven filling of the orbitals or slight distortion can give a site a gradient or an asymmetry that the structure's symmetry forbids.", "Where the asymmetry is near 1, the signs and Vzz's axis say little.", "The remaining notes are on the crystal's structure and ground state.", "The gap in r²SCAN is typically 20 to 30% too narrow, by our tests.", "r²SCAN can choose the wrong magnetic order, or give one to a crystal that really has none."], "values": {"sites": {"Gd": {"isomer_shift_mm_per_s": 0.52, "quadrupole_coupling_mm_per_s": -7.3, "Vzz_1e21_V_per_m2": -16.6, "asymmetry": 0.87, "Vzz_axis": "at 28° to its shortest bond (to O)"}}}, "structure": {"cell": {"a": 7.934, "b": 15.711, "c": 3.528, "beta": 100.12}, "sites": [["Gd", "2a", 0.0018, 0, -0.0058], ["Cd", "4b", 0.1435, 0.3874, 0.336], ["Cd", "4b", 0.2677, 0.1842, 0.6394], ["B", "2a", 0.3752, 0, 0.7082], ["B", "4b", 0.4579, 0.3036, 0.091], ["O", "2a", 0.2011, 0, 0.5849], ["O", "2a", 0.8224, 0, 0.4209], ["O", "4b", 0.0968, 0.1435, 0.0736], ["O", "4b", 0.298, 0.3255, 0.8963], ["O", "4b", 0.4614, 0.0764, 0.7691], ["O", "4b", 0.4797, 0.232, 0.3158]], "relaxed_in": "r²SCAN", "starting_structure": "a measured one from the Crystallography Open Database"}, "ground_state": {"method": "r²SCAN", "program": "dft", "energy_above_hull_meV_per_atom": 6, "magnetic_order": "antiferromagnetic"}, "notes_on_the_results": {"notes": ["No hyperfine field is given, since in our tests at Eu and Gd its contact part was 3 to 8 times the whole measured field."]}, "run_times": {"this_property": ["r²SCAN single point with electric field gradients (36 atoms, 96 k-points, spin-polarised): 62 s on 16 vCPUs (AMD EPYC)."]}}